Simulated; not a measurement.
{"material": "amorphous SiO₂/largely crystalline HfO₂ with an oxide layer of 75% W and 25% Mo", "family": "dipole layers between amorphous silica and largely crystalline hafnia", "design": {"dopant": "W", "codopant": "Mo", "share": 25}, "added_cations_1e14_per_cm2": {"Mo": 1.81, "W": 5.44}, "method": "Learned potentials made this structure. NEP89 quenched the two films, and PET-MAD relaxed them, and then, with every mass set to 25 u, melted the middle of the stack at 5000 K, held it at 3200 K for 4.5 ps, cooled it to 1400 K in 9 ps and then to 100 K, and relaxed it. r²SCAN at 500 eV (PAW, Γ point, dipole correction) then relaxed it for up to 12 steps, towards 0.12 eV/Å. Atoms tagged 0 stayed where the potentials put them, and those tagged 2 moved as one body. The undoped stacks' and crystalline oxides' values were calculated beforehand in the DFT code, with the same PAW files. A threshold shift is the vacuum step of a blank, which is the same stack with a layer of HfO₂, less this stack's.", "check_against_measurements": "This method missed its check: for six elements, differences between mean shifts were 0.32 V off, where 0.25 was allowed and predicting no change gives 0.44. That supports a large change's direction, and not its size. The other quantities are unchecked. No measured shift was compared for Mo. No measured shift was compared for W.", "limits": "There is no silicon channel, gate metal or fixed charge, and the layer was put at the interface by hand. The potentials have no explicit long-range electrostatics. PET-MAD's energies favour large dipoles more than r²SCAN's do, so it probably exaggerates differences between layers. The slab's free faces can set its gap. The melt's height is fixed by an assumed volume for each oxide, which the added thickness mostly repeats.", "note": "This is one small glass. Its step scatters from glass to glass by 0.6 to 1.2 V, depending on the layer, so only the mean of many is a prediction. A state's shares are as the DFT code divides it among the atoms, and another division would give other shares.", "zero_of_the_shifts": "The blank only adds HfO₂ to HfO₂, which should shift nothing, yet its vacuum step lies 0.26 ± 0.05 V from that of the stack with no layer, for an unknown cause. So the zero of these shifts is unsure by about that much, and those from the blank were mostly more negative than the measured ones. This layer's mean shift is negative from the blank and positive from the stack with no layer, so the calculation doesn't show which way it moves a threshold.", "threshold_shift_of_all_cells_V": {"mean": -0.197, "standard_error": 0.074, "cells": 125, "mean_from_the_stack_with_no_layer": 0.069}, "r2SCAN": {"vacuum_step_hafnia_less_silica_eV": -0.523, "slab_gap_eV": 2.22, "highest_filled_state_shares": {"O": 0.96, "Si": 0.0, "Hf": 0.04, "W": 0.0, "Mo": 0.0}, "lowest_empty_state_shares": {"O": 0.4, "Si": 0.01, "Hf": 0.02, "W": 0.05, "Mo": 0.53}, "threshold_shift_V": -0.743, "largest_force_left_eV_per_angstrom": 0.103, "dopants": {"Mo": {"effective_coordination_number": 3.97, "oxygen_bond_angstrom": 1.79, "share_of_its_oxygens_on_Si": 0.22, "share_of_its_oxygens_on_Hf": 0.44}, "W": {"effective_coordination_number": 4.12, "oxygen_bond_angstrom": 1.811, "share_of_its_oxygens_on_Si": 0.16, "share_of_its_oxygens_on_Hf": 0.48}}, "Si_O_Si_bridges": 45, "oxygens_on_one_Si": 6, "O_O_bonds": 0}, "structure_from_the_learned_potentials": {"cell_angstrom": [10.5, 10.5, 31.0], "elements": "O O Si O O O O O O Si Si O Si Si Si O O O Si O O O Si O O O Si Si O O Si O O O Si O Si O O Si O O O O O Si O Si O Si Si O O Si Si Si O O O O O Si O O O O Si Si O O O O Hf O O Hf Hf O O Hf O O O Hf O O O O O O O O O Hf O O O Hf Hf O O Hf O Hf O O Hf O Hf O Hf O O O Hf O Hf Hf O O O O O Hf Hf O Hf Hf Hf Hf O O O O O O Hf O O O O Hf O O O W W O W O O O O Mo W O O O O O O O O O O O Mo O O O W O W O O O", "tags": "01111011100000101111101111100001011011100010001001100011011011101101010121122121111122211211222211222111122221212111122222112112111111221122222211111111111111111111111111111111", "positions_angstrom": [[4.499, 5.243, 8.206], [1.907, 2.643, 9.982], [5.123, 4.042, 12.067], [6.206, 9.421, 14.276], [2.272, 8.449, 12.055], [5.368, 9.921, 8.036], [6.548, 4.293, 12.766], [9.13, 0.092, 10.401], [0.643, 6.394, 12.515], [0.792, 3.009, 8.857], [7.914, 2.068, 6.582], [8.447, 5.785, 8.716], [2.76, 0.124, 5.842], [0.438, 2.083, 6.072], [7.732, 6.735, 9.827], [2.792, 8.955, 5.428], [1.284, 3.949, 12.124], [8.611, 8.096, 9.884], [0.248, 4.896, 12.902], [9.212, 4.548, 12.556], [10.168, 8.758, 12.03], [0.823, 3.657, 5.687], [3.55, 8.524, 11.042], [6.215, 0.737, 10.008], [6.166, 6.885, 9.417], [7.971, 2.211, 11.329], [1.533, 2.451, 11.559], [3.788, 9.513, 8.23], [1.086, 4.467, 8.138], [6.609, 2.054, 5.577], [2.963, 7.455, 6.259], [3.675, 7.129, 10.217], [4.731, 3.863, 5.952], [5.285, 2.689, 11.225], [4.762, 6.077, 9.632], [4.02, 1.155, 5.423], [3.343, 2.407, 13.761], [2.305, 8.159, 17.464], [4.87, 8.891, 11.945], [8.201, 5.135, 7.259], [9.337, 1.757, 5.829], [6.716, 5.608, 6.69], [0.157, 1.623, 11.757], [8.079, 3.522, 7.286], [2.84, 0.066, 7.461], [6.01, 0.874, 8.452], [4.811, 5.102, 10.92], [5.057, 2.26, 6.11], [9.622, 5.495, 6.488], [9.384, 1.664, 10.745], [6.463, 1.624, 11.315], [3.342, 8.028, 7.736], [1.396, 0.926, 5.382], [5.08, 5.308, 6.677], [0.884, 7.973, 12.761], [7.795, 5.305, 12.682], [7.493, 1.018, 7.773], [0.882, 8.087, 14.42], [4.038, 3.792, 13.257], [1.676, 6.366, 6.276], [2.049, 2.611, 14.758], [6.151, 9.582, 12.642], [9.845, 2.749, 9.608], [4.261, 6.503, 5.879], [3.422, 9.616, 9.833], [5.434, 1.401, 17.167], [0.707, 5.04, 6.626], [8.893, 9.142, 11.099], [0.707, 1.94, 7.654], [2.709, 1.735, 12.413], [5.08, 1.998, 7.723], [6.155, 0.691, 12.571], [9.065, 4.71, 24.079], [4.229, 2.482, 19.285], [7.663, 5.702, 17.39], [3.814, 2.123, 25.185], [7.314, 2.124, 25.187], [9.13, 3.749, 16.235], [5.563, 6.072, 25.56], [1.659, 9.807, 18.604], [6.247, 3.855, 18.192], [5.653, 9.825, 21.908], [9.312, 9.808, 22.025], [3.8, 9.181, 21.452], [0.31, 8.847, 23.803], [9.066, 3.268, 25.609], [3.813, 8.846, 23.8], [7.99, 0.689, 15.986], [3.135, 3.617, 16.961], [3.817, 6.124, 23.601], [3.519, 9.436, 19.47], [2.389, 7.508, 21.687], [7.308, 8.845, 23.802], [9.058, 9.959, 24.086], [7.311, 6.126, 23.601], [9.059, 0.824, 25.559], [8.163, 8.265, 20.208], [0.364, 4.407, 20.837], [5.561, 9.962, 24.089], [7.318, 3.596, 23.793], [2.062, 3.265, 25.603], [0.234, 0.671, 21.236], [3.901, 5.749, 19.19], [4.567, 4.758, 17.474], [7.021, 7.713, 16.157], [0.314, 6.126, 23.6], [5.566, 4.712, 24.078], [5.562, 0.827, 25.566], [0.31, 7.369, 25.189], [1.544, 4.049, 19.334], [3.812, 7.37, 25.189], [0.333, 4.576, 14.495], [9.058, 8.514, 25.614], [2.084, 4.767, 21.898], [7.987, 7.502, 18.371], [1.948, 10.062, 21.98], [3.67, 5.904, 21.327], [0.312, 2.123, 25.183], [2.061, 6.07, 25.556], [3.816, 3.594, 23.791], [2.062, 0.824, 25.556], [0.31, 0.875, 23.6], [7.277, 5.734, 19.979], [7.569, 9.913, 20.932], [7.308, 7.37, 25.19], [8.894, 4.616, 21.928], [9.208, 0.562, 17.749], [2.061, 9.957, 24.084], [4.317, 7.73, 18.532], [0.436, 7.92, 21.647], [10.418, 6.382, 20.685], [6.935, 3.032, 20.547], [10.419, 2.537, 21.315], [7.873, 2.194, 18.116], [3.819, 0.875, 23.602], [2.061, 8.513, 25.612], [2.247, 2.561, 18.381], [0.546, 9.054, 20.038], [7.309, 0.876, 23.603], [0.314, 3.595, 23.789], [5.559, 8.517, 25.618], [2.065, 4.709, 24.078], [9.062, 6.072, 25.558], [5.564, 3.27, 25.604], [1.623, 6.028, 16.122], [7.19, 4.602, 21.277], [0.338, 2.935, 15.4], [2.796, 9.785, 14.982], [7.585, 9.477, 15.557], [9.969, 7.299, 17.111], [4.86, 9.418, 16.681], [6.164, 8.0, 18.603], [4.676, 6.62, 16.787], [6.11, 6.324, 15.224], [5.893, 1.964, 18.731], [4.997, 6.8, 14.063], [7.647, 6.134, 14.083], [8.936, 9.038, 14.658], [1.44, 1.065, 19.579], [9.408, 4.28, 19.039], [5.737, 4.639, 15.673], [4.691, 7.542, 20.747], [7.707, 6.173, 11.337], [7.547, 9.08, 12.009], [4.349, 1.474, 14.635], [0.281, 9.981, 17.192], [3.872, 0.153, 15.946], [9.972, 1.806, 14.507], [5.445, 4.904, 21.921], [0.472, 2.252, 17.14], [0.981, 7.587, 16.239], [2.805, 0.707, 17.322], [8.258, 4.036, 17.759], [6.378, 0.472, 19.598], [8.188, 9.348, 17.515], [9.093, 0.457, 19.77]]}, "structure_after_r2SCAN": {"cell_angstrom": [10.5, 10.5, 31.0], "elements": "O O Si O O O O O O Si Si O Si Si Si O O O Si O O O Si O O O Si Si O O Si O O O Si O Si O O Si O O O O O Si O Si O Si Si O O Si Si Si O O O O O Si O O O O Si Si O O O O Hf O O Hf Hf O O Hf O O O Hf O O O O O O O O O Hf O O O Hf Hf O O Hf O Hf O O Hf O Hf O Hf O O O Hf O Hf Hf O O O O O Hf Hf O Hf Hf Hf Hf O O O O O O Hf O O O O Hf O O O W W O W O O O O Mo W O O O O O O O O O O O Mo O O O W O W O O O", "tags": "01111011100000101111101111100001011011100010001001100011011011101101010121122121111122211211222211222111122221212111122222112112111111221122222211111111111111111111111111111111", "positions_angstrom": [[4.499, 5.243, 8.206], [1.944, 2.635, 9.936], [5.294, 4.112, 12.018], [6.308, 9.566, 14.245], [2.338, 8.586, 12.0], [5.368, 9.921, 8.036], [6.716, 4.398, 12.704], [9.245, 0.14, 10.299], [0.826, 6.477, 12.422], [0.792, 3.009, 8.857], [7.914, 2.068, 6.582], [8.447, 5.785, 8.716], [2.76, 0.124, 5.842], [0.438, 2.083, 6.072], [7.752, 6.795, 9.776], [2.792, 8.955, 5.428], [1.418, 3.985, 12.082], [8.563, 8.195, 9.759], [0.426, 4.996, 12.847], [9.383, 4.644, 12.521], [10.202, 8.741, 11.857], [0.823, 3.657, 5.687], [3.623, 8.591, 11.02], [6.27, 0.736, 9.999], [6.183, 6.91, 9.387], [8.07, 2.168, 11.387], [1.624, 2.48, 11.524], [3.788, 9.513, 8.23], [1.086, 4.467, 8.138], [6.609, 2.054, 5.577], [2.963, 7.455, 6.259], [3.716, 7.195, 10.193], [4.731, 3.863, 5.952], [5.488, 2.837, 11.067], [4.779, 6.113, 9.619], [4.02, 1.155, 5.423], [3.493, 2.403, 13.687], [2.622, 8.303, 17.57], [4.946, 8.944, 11.923], [8.201, 5.135, 7.259], [9.337, 1.757, 5.829], [6.716, 5.608, 6.69], [0.25, 1.654, 11.75], [8.079, 3.522, 7.286], [2.84, 0.066, 7.461], [6.01, 0.874, 8.452], [4.845, 5.201, 10.95], [5.057, 2.26, 6.11], [9.622, 5.495, 6.488], [9.472, 1.679, 10.751], [6.543, 1.669, 11.266], [3.342, 8.028, 7.736], [1.396, 0.926, 5.382], [5.08, 5.308, 6.677], [0.944, 8.075, 12.654], [7.966, 5.408, 12.634], [7.493, 1.018, 7.773], [0.914, 8.32, 14.264], [4.271, 3.743, 13.228], [1.676, 6.366, 6.276], [2.274, 2.712, 14.718], [6.206, 9.69, 12.607], [9.865, 2.799, 9.627], [4.261, 6.503, 5.879], [3.462, 9.678, 9.822], [5.701, 1.607, 17.029], [0.707, 5.04, 6.626], [8.925, 9.204, 10.984], [0.707, 1.94, 7.654], [2.824, 1.766, 12.345], [5.08, 1.998, 7.723], [6.104, 0.797, 12.524], [9.41, 5.027, 24.0], [4.54, 2.732, 19.154], [8.035, 5.937, 17.332], [4.158, 2.44, 25.105], [7.658, 2.441, 25.107], [9.402, 3.937, 16.16], [5.907, 6.389, 25.48], [1.965, 9.976, 18.601], [6.549, 4.089, 18.117], [5.994, 10.112, 21.82], [9.617, 10.132, 21.95], [4.136, 9.459, 21.384], [0.654, 9.164, 23.724], [9.411, 3.585, 25.529], [4.158, 9.163, 23.721], [8.195, 0.885, 15.912], [3.368, 3.877, 16.878], [4.162, 6.441, 23.521], [3.872, 9.708, 19.41], [2.719, 7.775, 21.613], [7.652, 9.162, 23.722], [9.402, 10.276, 24.007], [7.656, 6.443, 23.521], [9.403, 1.141, 25.479], [8.499, 8.535, 20.132], [0.709, 4.651, 20.778], [5.906, 10.279, 24.01], [7.662, 3.913, 23.713], [2.407, 3.582, 25.523], [0.586, 0.921, 21.168], [4.246, 5.968, 19.142], [4.835, 4.974, 17.405], [7.314, 7.889, 16.025], [0.658, 6.444, 23.52], [5.91, 5.029, 23.998], [5.906, 1.144, 25.486], [0.655, 7.686, 25.11], [1.882, 4.296, 19.266], [4.156, 7.687, 25.11], [0.588, 4.739, 14.446], [9.402, 8.831, 25.534], [2.423, 5.047, 21.824], [8.357, 7.728, 18.315], [2.314, 10.371, 21.905], [4.025, 6.16, 21.258], [0.656, 2.44, 25.104], [2.406, 6.387, 25.476], [4.16, 3.911, 23.711], [2.406, 1.14, 25.477], [0.654, 1.192, 23.52], [7.646, 5.953, 19.911], [7.898, 10.187, 20.843], [7.652, 7.687, 25.111], [9.246, 4.867, 21.862], [9.509, 0.766, 17.644], [2.406, 10.274, 24.005], [4.653, 7.96, 18.5], [0.767, 8.118, 21.618], [10.739, 6.623, 20.604], [7.281, 3.262, 20.48], [10.741, 2.785, 21.209], [8.162, 2.405, 18.027], [4.164, 1.192, 23.522], [2.406, 8.83, 25.532], [2.542, 2.798, 18.325], [0.848, 9.302, 20.039], [7.653, 1.193, 23.523], [0.658, 3.912, 23.709], [5.903, 8.834, 25.539], [2.41, 5.026, 23.998], [9.406, 6.389, 25.478], [5.909, 3.587, 25.524], [2.143, 6.421, 15.792], [7.537, 4.827, 21.216], [0.578, 3.105, 15.362], [2.912, 9.534, 15.306], [7.773, 9.69, 15.467], [10.443, 7.538, 16.946], [5.208, 9.59, 16.736], [6.526, 8.139, 18.52], [4.984, 6.835, 16.728], [6.337, 6.514, 15.156], [6.196, 2.181, 18.578], [5.204, 6.928, 13.988], [7.861, 6.269, 14.008], [9.043, 9.335, 14.426], [1.788, 1.286, 19.506], [9.749, 4.467, 18.95], [6.016, 4.822, 15.628], [5.017, 7.805, 20.684], [7.834, 6.286, 11.3], [7.604, 9.247, 11.934], [4.414, 1.341, 14.514], [0.628, 10.216, 17.151], [4.085, 0.146, 15.935], [10.201, 1.962, 14.494], [5.794, 5.168, 21.845], [0.742, 2.443, 17.102], [1.426, 7.932, 16.065], [3.121, 0.893, 17.231], [8.563, 4.26, 17.701], [6.685, 0.698, 19.464], [8.527, 9.525, 17.373], [9.426, 0.69, 19.641]]}, "run_times": ["melt and quench of 2 cells with the learned potential PET-MAD, 64 runs (176 atoms): 2,081 to 5,469 s each on 4 vCPUs (AMD EPYC, Intel Xeon).", "r²SCAN relaxation, 127 runs (176 atoms): 154 to 815 s each on 16 vCPUs (AMD EPYC, Intel Xeon).", "HSE06 single point, 4 runs (176 atoms): 682 to 804 s each on 16 vCPUs (AMD EPYC, Intel Xeon)."]}